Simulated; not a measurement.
{"material": "amorphous SiO₂/largely crystalline HfO₂ with an oxide layer of 50% Eu and 50% Nb", "family": "dipole layers between amorphous silica and largely crystalline hafnia", "design": {"dopant": "Eu", "codopant": "Nb", "share": 50}, "added_cations_1e14_per_cm2": {"Eu": 3.63, "Nb": 3.63}, "method": "Learned potentials made this structure. NEP89 quenched the two films, and PET-MAD relaxed them, and then, with every mass set to 25 u, melted the middle of the stack at 5000 K, held it at 3200 K for 4.5 ps, cooled it to 1400 K in 9 ps and then to 100 K, and relaxed it. r²SCAN in VASP at 420 eV (PAW, Γ point, dipole correction) then relaxed it for up to 12 steps, towards 0.12 eV/Å. Atoms tagged 0 stayed where the potentials put them, and those tagged 2 moved as one body. A threshold shift is the vacuum step of a blank, which is the same stack with a layer of HfO₂, less this stack's. The learned potential is poor for open 4f shells, so it melted Y in place of Eu, and only the DFT relaxation tells the two apart. There Eu is trivalent, with its 4f electrons held in the core, so their levels are left out of the gap. Our DFT code has no PAW file of Eu, Gd or Yb with 4f in the core, so VASP calculated these cells. The undoped ones are our DFT code's.", "check_against_measurements": "This method missed its check: for six elements, differences between mean shifts were 0.32 V off, where 0.25 was allowed and predicting no change gives 0.44. That supports a large change's direction, and not its size. The other quantities are unchecked. No measured shift was compared for Eu. No measured shift was compared for Nb.", "limits": "There is no silicon channel, gate metal or fixed charge, and the layer was put at the interface by hand. The potentials have no explicit long-range electrostatics. PET-MAD's energies favour large dipoles more than r²SCAN's do, so it probably exaggerates differences between layers. The slab's free faces can set its gap. The melt's height is fixed by an assumed volume for each oxide, which the added thickness mostly repeats.", "note": "This is one small glass. Its step scatters from glass to glass by 0.6 to 1.2 V, depending on the layer, so only the mean of many is a prediction. A state's shares are of its weight inside VASP's PAW spheres, and another division would give other shares.", "zero_of_the_shifts": "The blank only adds HfO₂ to HfO₂, which should shift nothing, yet its vacuum step lies 0.26 ± 0.05 V from that of the stack with no layer, for an unknown cause. So the zero of these shifts is unsure by about that much, and those from the blank were mostly more negative than the measured ones. This layer's mean shift is negative from the blank and positive from the stack with no layer, so the calculation doesn't show which way it moves a threshold.", "threshold_shift_of_all_cells_V": {"mean": -0.213, "standard_error": 0.067, "cells": 127, "mean_from_the_stack_with_no_layer": 0.052}, "r2SCAN": {"vacuum_step_hafnia_less_silica_eV": -1.651, "slab_gap_eV": 2.951, "highest_filled_state_shares": {"O": 0.94, "Si": 0.0, "Hf": 0.06, "Nb": 0.0, "Eu": 0.0}, "lowest_empty_state_shares": {"O": 0.15, "Si": 0.0, "Hf": 0.03, "Nb": 0.81, "Eu": 0.01}, "threshold_shift_V": -0.294, "largest_force_left_eV_per_angstrom": 0.511, "dopants": {"Eu": {"effective_coordination_number": 4.9, "oxygen_bond_angstrom": 2.282, "share_of_its_oxygens_on_Si": 0.42, "share_of_its_oxygens_on_Hf": 0.53}, "Nb": {"effective_coordination_number": 4.81, "oxygen_bond_angstrom": 1.948, "share_of_its_oxygens_on_Si": 0.28, "share_of_its_oxygens_on_Hf": 0.44}}, "Si_O_Si_bridges": 40, "oxygens_on_one_Si": 16, "O_O_bonds": 0}, "structure_from_the_learned_potentials": {"cell_angstrom": [10.5, 10.5, 30.0], "elements": "O O O O O Si Si O Si Si Si Si O O O O O O Si O O O Si O Si Si O Si Si O O O O O O Si O O O O Si O O O O Si Si Si O O O Si Si Si O O O O O O O Si O O O Si O O Si Si O O Hf Hf O Hf Hf O Hf O O O O O Hf O O O O Hf O O Hf Hf Hf Hf Hf O Hf O O Hf Hf O O O O O O O O Hf O O Hf O Hf O O O O O Hf O O Hf O O O O O Hf O O O O Hf O Hf O O O Hf O Nb Eu O O O Eu O O Nb O O O Eu O Nb O O O Eu O Nb O O O", "tags": "111000101010110100111100010011000101110011101011010100111101110001110000212121122211121111122121111122212111222222222221211111122122211121121222111111111111111111111111", "positions_angstrom": [[7.337, 0.785, 9.857], [1.312, 7.806, 9.999], [6.017, 0.05, 15.261], [3.056, 2.138, 5.552], [9.836, 2.84, 7.845], [6.588, 8.017, 8.802], [9.394, 4.926, 11.775], [6.633, 6.939, 7.597], [2.822, 8.27, 9.636], [5.746, 5.693, 7.109], [5.153, 6.871, 13.691], [9.728, 3.36, 6.29], [9.143, 9.776, 10.909], [0.538, 10.343, 15.64], [7.892, 8.933, 8.647], [2.006, 2.154, 11.807], [4.562, 0.267, 6.719], [6.863, 2.815, 7.785], [7.249, 6.671, 11.509], [9.139, 4.896, 13.349], [3.286, 4.039, 16.198], [6.484, 7.365, 10.268], [1.737, 2.535, 6.386], [1.404, 1.349, 7.462], [3.181, 6.99, 6.965], [0.996, 6.235, 10.239], [0.522, 5.616, 8.794], [4.098, 9.515, 7.586], [9.034, 9.155, 12.406], [10.462, 9.004, 13.204], [2.936, 9.624, 8.738], [5.341, 8.984, 8.475], [10.031, 4.957, 6.416], [10.214, 3.638, 11.234], [1.696, 6.51, 6.564], [0.409, 2.178, 11.413], [3.522, 8.561, 11.067], [0.554, 7.811, 15.455], [3.284, 7.019, 8.6], [5.412, 4.876, 8.471], [2.895, 2.399, 13.121], [0.496, 1.548, 9.951], [5.462, 6.29, 15.165], [1.871, 3.975, 7.154], [1.834, 2.483, 14.381], [6.883, 3.196, 6.19], [2.747, 5.31, 12.609], [10.252, 10.146, 17.147], [3.531, 8.483, 6.463], [3.668, 6.498, 13.161], [0.426, 2.668, 5.43], [0.964, 9.074, 14.51], [5.512, 3.273, 8.585], [0.095, 1.511, 8.417], [10.326, 6.188, 11.329], [7.989, 5.309, 11.029], [2.254, 5.509, 11.078], [6.182, 6.241, 12.634], [6.562, 4.777, 6.06], [5.28, 0.226, 11.389], [6.925, 2.094, 12.213], [8.476, 10.221, 9.455], [9.449, 0.382, 8.32], [4.343, 6.039, 6.385], [8.344, 2.953, 5.582], [6.27, 1.436, 10.901], [5.523, 2.648, 10.07], [4.036, 1.306, 13.425], [0.892, 5.282, 7.256], [4.426, 1.811, 6.343], [4.299, 2.592, 7.766], [5.72, 2.302, 5.495], [7.304, 1.836, 24.14], [10.086, 2.218, 19.552], [2.052, 0.693, 24.56], [1.517, 7.348, 17.482], [3.804, 1.843, 24.14], [9.149, 9.442, 20.865], [7.817, 3.222, 17.038], [2.049, 5.946, 24.568], [0.301, 3.096, 22.561], [9.052, 8.386, 24.509], [2.92, 7.145, 19.23], [0.202, 6.622, 19.038], [4.218, 5.566, 19.698], [5.556, 0.692, 24.563], [4.009, 3.544, 18.826], [10.124, 1.394, 12.552], [2.657, 4.548, 20.757], [6.197, 0.409, 19.326], [8.127, 1.582, 19.887], [0.299, 5.621, 22.753], [3.799, 7.096, 24.137], [3.315, 2.688, 20.55], [9.052, 9.754, 23.031], [7.006, 3.174, 20.497], [7.271, 8.077, 20.361], [5.345, 1.869, 20.523], [8.979, 5.487, 19.253], [5.488, 4.515, 20.951], [9.049, 5.944, 24.57], [0.301, 1.839, 24.14], [5.553, 9.757, 23.034], [5.317, 7.18, 20.308], [5.551, 5.948, 24.567], [1.954, 9.242, 20.828], [3.025, 8.125, 16.632], [5.109, 5.772, 17.831], [7.304, 0.371, 22.742], [5.551, 3.134, 24.514], [9.052, 3.131, 24.523], [2.051, 9.76, 23.031], [2.048, 8.387, 24.503], [0.301, 8.347, 22.55], [7.302, 7.093, 24.14], [0.301, 0.374, 22.745], [9.051, 4.503, 23.048], [7.311, 3.094, 22.561], [5.548, 8.389, 24.509], [5.959, 3.436, 15.888], [3.802, 8.348, 22.551], [6.14, 8.411, 16.688], [4.04, 9.726, 12.56], [6.266, 1.896, 17.857], [1.53, 1.992, 20.082], [3.85, 8.692, 20.269], [5.214, 8.514, 13.663], [7.306, 8.343, 22.553], [3.8, 5.62, 22.754], [9.661, 3.651, 18.268], [3.805, 0.374, 22.747], [5.552, 4.508, 23.045], [2.053, 3.134, 24.515], [4.405, 9.97, 18.747], [8.972, 4.094, 20.798], [10.201, 1.051, 17.91], [0.3, 7.095, 24.137], [3.539, 3.901, 12.917], [0.098, 8.23, 20.45], [9.05, 0.688, 24.561], [7.569, 6.832, 18.56], [7.303, 5.62, 22.753], [2.049, 4.507, 23.044], [3.803, 3.096, 22.558], [6.455, 6.514, 16.831], [6.286, 1.944, 14.17], [8.755, 9.817, 16.565], [5.655, 9.617, 20.95], [8.927, 6.887, 20.766], [9.555, 6.013, 15.048], [8.271, 7.732, 12.218], [1.508, 5.268, 13.73], [4.581, 2.907, 17.098], [0.413, 9.023, 18.118], [7.98, 5.194, 16.47], [8.152, 9.928, 13.61], [10.123, 1.712, 14.593], [3.754, 1.395, 16.654], [1.637, 4.27, 15.358], [1.073, 5.629, 16.553], [7.921, 7.486, 15.17], [2.437, 9.454, 13.973], [4.29, 9.732, 16.492], [7.367, 9.427, 18.97], [7.459, 9.289, 15.333], [8.157, 2.044, 15.443], [10.381, 3.67, 15.566], [7.236, 4.207, 18.816]]}, "structure_after_r2SCAN": {"cell_angstrom": [10.5, 10.5, 30.0], "elements": "O O O O O Si Si O Si Si Si Si O O O O O O Si O O O Si O Si Si O Si Si O O O O O O Si O O O O Si O O O O Si Si Si O O O Si Si Si O O O O O O O Si O O O Si O O Si Si O O Hf Hf O Hf Hf O Hf O O O O O Hf O O O O Hf O O Hf Hf Hf Hf Hf O Hf O O Hf Hf O O O O O O O O Hf O O Hf O Hf O O O O O Hf O O Hf O O O O O Hf O O O O Hf O Hf O O O Hf O Nb Eu O O O Eu O O Nb O O O Eu O Nb O O O Eu O Nb O O O", "tags": "111000101010110100111100010011000101110011101011010100111101110001110000212121122211121111122121111122212111222222222221211111122122211121121222111111111111111111111111", "positions_angstrom": [[7.393, 0.814, 9.902], [1.288, 7.787, 10.021], [5.681, 0.202, 14.765], [3.056, 2.138, 5.552], [9.836, 2.84, 7.845], [6.588, 8.017, 8.802], [9.224, 4.863, 11.597], [6.633, 6.939, 7.597], [2.789, 8.269, 9.628], [5.746, 5.693, 7.109], [5.005, 6.921, 13.544], [9.728, 3.36, 6.29], [9.155, 9.68, 10.822], [0.332, 10.514, 15.533], [7.892, 8.933, 8.647], [1.732, 2.689, 11.712], [4.562, 0.267, 6.719], [6.863, 2.815, 7.785], [7.18, 6.711, 11.493], [9.012, 4.702, 13.176], [2.905, 4.29, 16.113], [6.428, 7.483, 10.306], [1.737, 2.535, 6.386], [1.404, 1.349, 7.462], [3.181, 6.99, 6.965], [0.948, 6.215, 10.24], [0.522, 5.616, 8.794], [4.098, 9.515, 7.586], [9.012, 9.163, 12.331], [10.462, 9.106, 13.083], [2.936, 9.624, 8.738], [5.341, 8.984, 8.475], [10.031, 4.957, 6.416], [9.838, 3.57, 10.859], [1.696, 6.51, 6.564], [0.234, 2.276, 11.251], [3.471, 8.632, 11.058], [0.322, 7.983, 15.335], [3.284, 7.019, 8.6], [5.412, 4.876, 8.471], [2.572, 2.517, 13.062], [0.578, 1.486, 9.915], [5.183, 6.353, 15.021], [1.871, 3.975, 7.154], [1.502, 2.527, 14.302], [6.883, 3.196, 6.19], [2.616, 5.318, 12.622], [9.92, 10.384, 16.985], [3.531, 8.483, 6.463], [3.526, 6.576, 13.003], [0.426, 2.668, 5.43], [0.844, 9.246, 14.465], [5.512, 3.273, 8.585], [0.095, 1.511, 8.417], [10.24, 6.111, 11.287], [7.851, 5.375, 10.887], [2.175, 5.462, 11.068], [6.109, 6.229, 12.594], [6.562, 4.777, 6.06], [5.319, 0.274, 11.396], [6.902, 2.174, 12.248], [8.477, 10.219, 9.428], [9.449, 0.382, 8.32], [4.343, 6.039, 6.385], [8.344, 2.953, 5.582], [6.317, 1.484, 10.918], [5.541, 2.662, 10.074], [3.637, 1.326, 13.149], [0.892, 5.282, 7.256], [4.426, 1.811, 6.343], [4.299, 2.592, 7.766], [5.72, 2.302, 5.495], [6.881, 2.093, 23.8], [9.754, 2.445, 19.458], [1.628, 0.949, 24.22], [1.118, 7.498, 17.297], [3.38, 2.1, 23.8], [8.731, 9.7, 20.562], [7.788, 3.498, 16.814], [1.625, 6.203, 24.228], [-0.122, 3.353, 22.221], [8.628, 8.643, 24.169], [2.489, 7.343, 19.052], [-0.154, 6.828, 18.835], [3.8, 5.812, 19.48], [5.133, 0.949, 24.223], [3.65, 3.793, 18.622], [10.02, 1.395, 12.346], [2.22, 4.749, 20.475], [5.75, 0.644, 19.029], [7.829, 1.846, 19.731], [-0.124, 5.878, 22.413], [3.376, 7.353, 23.797], [2.948, 2.9, 20.27], [8.629, 10.01, 22.691], [6.631, 3.402, 20.164], [6.866, 8.354, 20.069], [4.965, 2.11, 20.238], [8.629, 5.747, 19.011], [5.118, 4.76, 20.636], [8.626, 6.201, 24.23], [-0.122, 2.096, 23.8], [5.13, 10.014, 22.695], [4.909, 7.453, 20.003], [5.128, 6.205, 24.227], [1.555, 9.508, 20.52], [2.678, 8.32, 16.612], [4.763, 5.936, 17.645], [6.881, 0.628, 22.402], [5.128, 3.391, 24.175], [8.629, 3.388, 24.183], [1.627, 10.017, 22.691], [1.625, 8.644, 24.163], [-0.123, 8.604, 22.21], [6.879, 7.35, 23.8], [-0.123, 0.631, 22.405], [8.628, 4.76, 22.708], [6.888, 3.351, 22.221], [5.124, 8.645, 24.169], [5.869, 3.987, 15.804], [3.379, 8.605, 22.211], [5.772, 8.602, 16.406], [4.015, 9.839, 12.477], [6.077, 2.195, 17.693], [1.208, 2.123, 19.863], [3.427, 8.944, 19.94], [5.159, 8.546, 13.506], [6.883, 8.6, 22.213], [3.377, 5.877, 22.414], [9.425, 3.893, 18.184], [3.382, 0.631, 22.407], [5.128, 4.765, 22.705], [1.63, 3.39, 24.175], [3.986, 10.276, 18.426], [8.535, 4.401, 20.558], [9.838, 1.277, 17.774], [-0.124, 7.352, 23.797], [3.453, 3.941, 13.061], [-0.314, 8.491, 20.154], [8.627, 0.944, 24.221], [7.185, 7.109, 18.358], [6.88, 5.877, 22.414], [1.625, 4.764, 22.704], [3.38, 3.353, 22.218], [6.187, 6.676, 16.666], [5.758, 2.348, 14.048], [8.464, 10.099, 16.279], [5.229, 9.868, 20.628], [8.526, 7.173, 20.479], [9.313, 6.241, 14.716], [8.285, 7.673, 12.261], [1.319, 5.318, 13.664], [4.495, 3.341, 16.924], [0.009, 9.202, 17.928], [7.932, 5.505, 16.387], [8.089, 9.991, 13.425], [9.611, 1.747, 14.379], [3.898, 1.823, 16.069], [1.226, 4.292, 15.333], [0.604, 5.782, 16.371], [7.613, 7.64, 14.979], [2.385, 9.553, 14.058], [3.874, 9.965, 16.088], [6.955, 9.702, 18.67], [7.126, 9.462, 15.084], [7.664, 2.233, 15.254], [9.935, 3.616, 15.616], [6.944, 4.457, 18.493]]}, "run_times": ["melt and quench of 2 cells with the learned potential PET-MAD, 64 runs (168 atoms): 2,501 to 6,194 s each on 4 vCPUs (AMD EPYC, Intel Xeon).", "r²SCAN relaxation in VASP, 128 runs (168 atoms): 1,434 to 18,487 s each on 16 vCPUs (AMD EPYC, Intel Xeon).", "HSE06 single point in VASP, 4 runs (168 atoms): 1,682 to 2,807 s each on 16 vCPUs (AMD EPYC, Intel Xeon)."]}